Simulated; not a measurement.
{"formula": "MnInCr4S8", "space_group": "F-43m", "property": "magnetic moments under pressure", "method": {"name": "r²SCAN, from cells of slightly less and more volume with the shape and atoms relaxed, at 0 K", "program": "dft", "known_error": "In our tests of r²SCAN on three strongly magnetic metals, the net moment's fall with pressure was within 12% of the measured one in two of them, but three times too small in YFe₂, and in 29 crystals whose d ln m/d ln V was 1 or more, another meta-GGA found no magnetic order in half, and typically differed by a factor of two in the rest."}, "notes": ["r²SCAN can give V, Cr or Mn moments that are too large, or that the real metal lacks, and may then make it far too soft. In one test, on ten metals in which a third or more of the atoms were of those elements and had at least 1 μB, three bulk moduli were 24 to 43% below the measured ones, and the rest within 18%.", "The remaining notes are on the crystal's structure and ground state.", "Without a U, r²SCAN can turn an insulating sulfide or selenide with moments into a metal, as r²SCAN did GaV₄S₈ in our tests, though most such metals had no gap in HSE06 either.", "r²SCAN can give a metal moments that are too large, or that the real one lacks, and can choose the wrong order."], "values": {"log_moment_slope_with_log_volume": 0.53, "hydrostatic_bulk_modulus_GPa": 82.8}, "structure": {"cell": {"a": 10.21}, "sites": [["Mn", "4a", 0, 0, 0], ["In", "4c", 0.25, 0.25, 0.25], ["Cr", "16e", 0.6283, 0.6283, 0.6283], ["S", "16e", 0.3897, 0.3897, 0.3897], ["S", "16e", 0.8645, 0.8645, 0.8645]], "relaxed_in": "r²SCAN", "starting_structure": "a guess, made by putting other elements into another crystal's structure, and relaxing or resizing it with learned potentials"}, "ground_state": {"method": "r²SCAN", "program": "dft", "energy_above_hull_meV_per_atom": 11, "magnetic_order": "ferrimagnetic"}, "notes_on_the_results": {"notes": ["With 2% less and more volume (steps of 0.02 in ln V), and the shape and atoms relaxed, in the same magnetic order, the pressure changes by +1.74 and −1.58 GPa, which is a bulk modulus of 82.8 GPa.", "The integral of the spin density's size, which is 1.31 μB per atom, changes by −0.98% when squeezed and by +1.12% when stretched, so d ln m/d ln V is 0.53. The net moment changes by −0.020 and +0.064 μB per formula unit.", "The remaining notes are on the crystal's structure and ground state.", "The ground state's Fermi level lies about 0.8 eV above a gap of about 0.7 eV, with 1 electron between them for every 14 atoms."]}, "run_times": {"this_property": ["r²SCAN relaxation in a fixed cell, 3 runs (14 atoms, 7×7×7 k-mesh, spin-polarised): from 23 s (3 steps) to 37 s (4 steps) on 16 vCPUs (AMD EPYC), summing to 85 s."]}}